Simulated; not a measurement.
{"conductor": "CuAl2 (θ phase)", "boundary": "(112)[1-10] symmetric tilt boundary", "disorientation_deg": 59, "guest": "Zn in place of Al", "series": ["The resistance that guests add to the (112)[1-10] symmetric tilt boundary of CuAl2 (θ phase)", "The resistance that Zn adds to conductors' grain boundaries"], "method": "Landauer transmission at zero bias between two semi-infinite perfect crystals, from plane-wave PAW DFT in our DFT code, in r²SCAN, PBEsol and LAK (the meta-GGA of Lebeda, Aschebrock and Kümmel), all on one structure. The junction's potential comes from a slab of 275 atoms, with about 15 Å or more of each crystal, k-points that span 38 Å or more, a Gaussian smearing of 0.1 eV and no search for lower electronic states. Each crystal's potential comes from a bulk run of its own. The plane waves fade out smoothly around 450 eV in r²SCAN, 360 eV in PBEsol and 570 eV in LAK. The conductance per area, G, is averaged over the electrons' energies at 300 K, with the atoms at rest, and is summed over 627 inequivalent k-points in r²SCAN, which the program refined. With G₁ and G₂ the perfect crystals' ballistic conductances, the specific resistance is 1/G − (1/G₁ + 1/G₂)/2, a formula that takes the arriving electrons' directions to be randomised. 1 fΩ m² is 10⁻¹⁵ Ω m². Those sizes and methods are of the cell with 1.21 guests per nm². The clean boundary has the same cutoffs, in its own repeat.", "structure_found_by": "The clean boundary is flat, ordered and at 0 K. 14,672 trials on interatomic potentials, ranked by the learned potential PET-MAD, proposed its forms, at the crystal's own composition. r²SCAN relaxed the best in a periodic bicrystal, whose boundaries are about 12 Å apart, and this is the lowest that ended soundly, or the simplest that ties with it. It was then set between two perfect crystals at r²SCAN's lattice, which were held at the offset of that bicrystal's grains, and r²SCAN relaxed the 18 Å between them again, in a slab with about 7 Å or more of each. At 1.21 guests per nm², a learned potential proposed the guest's sites, r²SCAN relaxed 16 of them, and the lowest sound one was taken. Every cell was relaxed as a bicrystal with guests at one of its two boundaries, whose grains could part and slide, and then between perfect crystals as the clean one was. The guests are an ordered array, and not a random one. The dilute guest had no moment over 0.1 μB, so no cell has spin.", "tests": "On 15 ordered grain boundaries in 11 conductors, 25 Å of each crystal in the slab changed the resistance by at most 0.5%. Relaxing a region about 10 Å thicker around each of those boundaries changed its resistance by at most 2%. As a second code, SIESTA with TBtrans repeated 200 of our smaller ordered boundaries in PBEsol, on the same structures and by the same formula. Of those, 95 had a guest, and 183 were drawn at random. It gave no result on 2 more. Our DFT code's whole resistance differed from SIESTA's by a median 1.3%, and by at most 20%. In seven null tests, in which the guest was the host's own atom in a shaken supercell, the resistance came within 1.5% of the clean boundary's, and our margin for a real change is twice that. Without the refined run, what the guests add in the main method moved by a median 0.2% of the clean boundary's resistance, and by at most 3%, in 51 cells of 19 cases. A null test at copper's coherent twin was then 3.6% off, so without that run the margin is 7% at a boundary that reflects under a tenth.", "lab_check": "We found no usable measurement of what a known amount of an impurity adds to a boundary's resistance. On elemental metals' clean boundaries this method missed its lab check, as in earlier studies, since real polycrystals resisted up to several times as much.", "doubts": ["Some of these results are doubtful; see the notes after them."], "the_dilute_site": {"about": "In r²SCAN, PBEsol and RPBE, on r²SCAN's structures, scaled to each method's lattice, at a fixed length and at 0 K. A negative energy favours the boundary over the guest's lowest such site in the bulk. In 20 tests, twice the area moved such an energy by about 0.04 eV on average (3 to 6% of the mean size), and by 0.2 eV at most. The lab check above isn't of these energies.", "sort": "in place of Al", "distance_from_the_boundary's_plane_A": 0.2, "segregation_energy_eV": {"r²SCAN": -0.32, "PBEsol": -0.32, "RPBE": -0.27}}, "by_coverage": [{"guests_per_nm2": 1.21, "guests'_spacing_along_their_rows_and_between_those_A": [9.8, 8.5], "doubts": ["Some of these results are doubtful; see the notes after them."], "results": {"r²SCAN": {"specific_resistance_fOhm_m2": 0.578, "conductance_per_fOhm_m2": 0.631, "perfect_crystal's_ballistic_conductance_per_fOhm_m2": 0.994, "percent_of_channels_reflected": 36.5, "program's_estimate_of_the_k_sum's_error_in_the_conductance_percent": 0.8}, "PBEsol": {"specific_resistance_fOhm_m2": 0.505, "conductance_per_fOhm_m2": 0.6767, "perfect_crystal's_ballistic_conductance_per_fOhm_m2": 1.03, "percent_of_channels_reflected": 34.2, "program's_estimate_of_the_k_sum's_error_in_the_conductance_percent": 0.8}, "LAK": {"specific_resistance_fOhm_m2": 0.604, "conductance_per_fOhm_m2": 0.6132, "perfect_crystal's_ballistic_conductance_per_fOhm_m2": 0.974, "percent_of_channels_reflected": 37.0, "program's_estimate_of_the_k_sum's_error_in_the_conductance_percent": 0.8}}, "clean_boundary's_specific_resistance_fOhm_m2": {"r²SCAN": 0.588, "PBEsol": 0.516, "LAK": 0.612}, "added_resistance_fOhm_m2": {"r²SCAN": -0.01, "PBEsol": -0.011, "LAK": -0.009}, "added_as_percent_of_the_clean": {"r²SCAN": -2, "PBEsol": -2, "LAK": -1}, "agreement": "The change is within our margin of 3% in every method.", "in_r²SCAN": {"guest's_neighbours_within_1.25_times_its_shortest_bonds_A": {"Cu": [2.48, 2.49, 2.58], "Al": [2.69, 2.73, 2.74, 2.77, 2.79, 2.81, 2.85, 3.08]}, "widening_over_the_clean_boundary_A": -0.02, "grains'_slide_from_the_start_A": 0.02, "largest_change_in_a_distance_under_3.5_A_from_the_start_A": 0.03, "guest's_Bader_charge_e": "left out, as the program doubted its basins"}, "notes_on_the_results": {"doubts": ["In r²SCAN and PBEsol and LAK this cell or the clean one lacks the second, refined self-consistent run, so their difference is less sure."]}}], "the_boundary": {"about": "In r²SCAN, for the clean boundary in the periodic bicrystal. A bond joins unlike atoms within 3.2 Å. An atom is disturbed if its neighbours lie, as a root mean square, over a tenth of the shortest bond from their places in either grain. So small an energy is sensitive to the k-points. ", "lattice_constants_A": [6.001, 6.001, 4.8], "energy_J_m2": 0.232, "excess_volume_A3_per_A2": 0.06, "repeat's_area_A2": 82.8, "the_boundary's_plane_is": "no mirror or glide plane", "disturbed_atoms_per_nm2": 41.1, "net_bonds_missing_per_nm2": -7.3, "shortest_distances_A": {"bicrystal": {"Al–Al": 2.61, "Al–Cu": 2.39, "Cu–Cu": 2.39}, "bulk": {"Al–Al": 2.7, "Al–Cu": 2.56, "Cu–Cu": 2.4}}}, "structure_at_1.21_guests_per_nm2": {"guest's_place_among_the_atoms_between_counted_from_0": 49, "repeat_in_the_plane_A": [[8.4873, 4.8752, 0.0], [0.0, 9.7504, 0.0]], "lower_crystal": {"fills_the_heights_below_A": 3.462, "vectors_A": [[0.0, 4.8752, 0.0], [-8.4873, 0.0, 0.0], [4.2436, -1.1814, 2.089]], "atoms_A": [["Cu", 3.23, 4.836, 5.884], ["Cu", 3.23, 3.655, 7.973], ["Al", 1.108, 8.45, 6.549], ["Al", 5.352, 4.916, 7.308], ["Al", 4.0, 7.274, 5.884], ["Al", 2.46, 6.092, 7.973]]}, "atoms_between_A": [["Cu", 3.23, 10.895, 3.789], ["Al", 2.464, 3.581, 3.79], ["Cu", 3.232, 6.016, 3.796], ["Al", 2.463, 8.455, 3.788], ["Cu", 7.475, 10.9, 3.78], ["Al", 8.246, 13.338, 3.775], ["Cu", 7.479, 6.026, 3.778], ["Al", 8.248, 8.464, 3.776], ["Al", 5.354, 4.764, 4.45], ["Al", 5.351, 9.64, 4.449], ["Al", 1.112, 6.107, 5.208], ["Al", 1.113, 1.237, 5.213], ["Cu", 7.47, 9.733, 5.859], ["Al", 6.703, 12.173, 5.864], ["Cu", 7.475, 4.858, 5.855], ["Al", 6.713, 7.292, 5.864], ["Cu", 3.232, 4.835, 5.894], ["Al", 4.0, 7.274, 5.885], ["Cu", 3.235, 9.717, 5.879], ["Al", 3.994, 2.4, 5.888], ["Al", 1.108, 8.46, 6.498], ["Al", 1.105, 3.591, 6.519], ["Al", 5.351, 4.936, 7.285], ["Al", 5.353, 9.812, 7.3], ["Al", 8.287, 11.042, 7.911], ["Al", 8.272, 6.158, 7.932], ["Cu", 7.483, 13.419, 7.942], ["Cu", 7.484, 8.545, 7.942], ["Al", 2.446, 10.976, 7.964], ["Cu", 3.23, 8.51, 7.969], ["Al", 2.456, 6.094, 7.982], ["Cu", 3.222, 3.647, 7.993], ["Al", 5.355, 7.269, 8.606], ["Al", 5.356, 12.154, 8.615], ["Al", 1.112, 8.722, 9.302], ["Al", 1.082, 3.726, 9.353], ["Al", 6.72, 4.991, 9.848], ["Al", 6.838, 9.902, 9.877], ["Al", 3.971, 9.725, 9.982], ["Al", 3.852, 4.812, 10.1], ["Cu", 3.204, 2.381, 10.11], ["Cu", 3.204, 7.299, 10.112], ["Cu", 7.407, 7.384, 10.164], ["Cu", 7.418, 12.317, 10.21], ["Al", 1.047, 6.18, 10.762], ["Al", 1.124, 1.455, 11.066], ["Al", 5.253, 11.612, 11.369], ["Al", 5.333, 6.666, 11.372], ["Al", 0.231, 8.809, 11.83], ["Zn", 0.001, 3.957, 11.857], ["Cu", 5.923, 9.129, 11.961], ["Cu", 6.286, 4.149, 12.094], ["Cu", 3.083, 6.009, 12.298], ["Al", 3.223, 8.452, 12.285], ["Al", 3.104, 3.302, 12.363], ["Al", 7.452, 11.168, 12.926], ["Al", 7.433, 6.224, 13.098], ["Cu", 1.142, 7.413, 13.598], ["Cu", 1.039, 2.541, 13.617], ["Cu", 5.242, 7.457, 13.69], ["Cu", 5.246, 12.338, 13.707], ["Al", 1.574, 4.984, 13.844], ["Al", 1.803, 9.972, 13.865], ["Al", 4.644, 5.026, 13.889], ["Al", 4.55, 10.0, 13.91], ["Al", 7.354, 8.754, 14.424], ["Al", 7.4, 13.544, 14.47], ["Al", 3.131, 2.519, 15.138], ["Al", 3.158, 7.347, 15.138], ["Cu", 1.034, 8.608, 15.814], ["Al", 0.227, 1.323, 15.835], ["Al", 0.245, 6.22, 15.85], ["Cu", 0.993, 3.726, 15.85], ["Cu", 5.26, 8.633, 15.862], ["Al", 6.07, 11.107, 15.882], ["Al", 6.043, 6.232, 15.884], ["Cu", 5.26, 3.747, 15.892], ["Al", 3.137, 9.918, 16.519], ["Al", 3.129, 5.046, 16.518], ["Al", 7.374, 8.546, 17.293], ["Al", 7.392, 13.422, 17.296], ["Cu", 1.013, 9.803, 17.925], ["Al", 1.783, 7.365, 17.933], ["Cu", 1.01, 4.93, 17.939], ["Al", 1.774, 2.488, 17.931], ["Al", 4.482, 7.376, 17.942], ["Al", 4.478, 12.246, 17.947], ["Cu", 5.255, 4.939, 17.957], ["Cu", 5.259, 9.817, 17.949], ["Al", 7.379, 6.191, 18.612], ["Al", 7.38, 11.071, 18.611], ["Al", 3.13, 9.731, 19.359], ["Al", 3.128, 4.853, 19.359], ["Cu", 5.254, 10.984, 20.032], ["Al", 6.029, 8.544, 20.038], ["Cu", 5.252, 6.11, 20.032], ["Al", 6.028, 3.67, 20.042], ["Cu", 1.009, 1.227, 20.024], ["Al", 0.239, 8.541, 20.03], ["Cu", 1.01, 6.105, 20.029], ["Al", 0.24, 3.665, 20.033], ["Al", 3.129, 7.359, 20.713], ["Al", 3.129, 2.48, 20.712]], "upper_crystal": {"fills_the_heights_above_A": 21.07, "vectors_A": [[0.0, -4.8752, 0.0], [8.4873, 0.0, 0.0], [-4.2436, 1.1814, 2.089]], "atoms_A": [["Cu", 5.253, 9.793, 17.937], ["Cu", 5.253, 10.975, 20.026], ["Al", 7.375, 6.179, 18.602], ["Al", 3.131, 9.714, 19.361], ["Al", 4.483, 7.356, 17.937], ["Al", 6.023, 8.537, 20.026]]}}, "notes_on_the_results": {"doubts": ["Its disturbed atoms lie in separate layers, or spread over more than 9 Å, so it may include a fault beside the named boundary, and its values are those of the whole.", "Few or none of the search's random starts led straight to this form, so a lower one may well exist."]}, "run_times": ["r²SCAN relaxation between two leads, in our DFT code (179 atoms): 13 s on one H200.", "r²SCAN relaxation of a bicrystal and its third vector, in our DFT code, 2 runs (138 atoms): 58 to 86 s each on 32 vCPUs (AMD EPYC, Intel Xeon).", "r²SCAN relaxation between two leads, in our DFT code (179 atoms): 106 s on 32 vCPUs (Intel Xeon).", "r²SCAN transmission in our DFT code, 2 runs (275 atoms): 5,040 to 11,443 s each on 32 vCPUs (AMD EPYC, Intel Xeon).", "PBEsol transmission in our DFT code (275 atoms): 4,576 s on 32 vCPUs (Intel Xeon).", "LAK transmission in our DFT code (275 atoms): 25,765 s on 32 vCPUs (AMD EPYC).", "PBEsol transmission in our DFT code (275 atoms): 301 s on one H100.", "LAK transmission in our DFT code (275 atoms): 427 s on one H100."]}